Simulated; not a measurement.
{"formula": "C10H16Cl2N4O3", "space_group": "P-1", "property": "refractive index and optical absorption", "method": {"name": "r²SCAN+rVV10 by independent particles, moved to HSE06's gap, without excitons, local fields, phonons or spin–orbit coupling", "program": "dft", "known_error": "In our tests on three crystals of molecules or rare-gas atoms the refractive index was 6 to 9% too high, partly because their relaxed cells are denser than the measured ones."}, "notes": ["Local fields, which are strong in a molecule or a molecular ion, would lower the index most along its bonds, and can halve the birefringence, though they hardly changed a carbonate's.", "The onsets rest on HSE06's gap, which is too narrow in such crystals, and leave out excitons, which lower a real edge and so take back much of that error, or reverse it. In our two tests, that gap lay 0.3 and 0.4 eV above the measured edge of absorption.", "Coordinates of k are in the reciprocal axes of the conventional cell.", "The remaining notes are on the crystal's structure and ground state.", "In a crystal of molecules, the gap in r²SCAN+rVV10 was typically 35 to 45% narrower than by G₀W₀ in our tests."], "structure": {"cell": {"a": 6.859, "b": 9.894, "c": 11.47, "alpha": 110.65, "beta": 95.8, "gamma": 106.14}, "sites": [["C", "2i", 0.0611, 0.4251, 0.3377], ["C", "2i", 0.2233, 0.1113, 0.6603], ["C", "2i", 0.2385, 0.25, 0.7537], ["C", "2i", 0.2499, 0.9436, 0.4475], ["C", "2i", 0.2528, 0.1592, 0.0804], ["C", "2i", 0.2813, 0.0944, 0.5423], ["C", "2i", 0.2963, 0.7425, 0.1412], ["C", "2i", 0.3172, 0.3871, 0.7357], ["C", "2i", 0.3685, 0.2351, 0.5305], ["C", "2i", 0.3858, 0.3756, 0.6219], ["H", "2i", 0.0918, 0.5304, 0.791], ["H", "2i", 0.1312, 0.525, 0.4285], ["H", "2i", 0.0949, 0.6384, 0.6587], ["H", "2i", 0.1562, 0.3514, 0.3256], ["H", "2i", 0.1705, 0.1145, 0.1431], ["H", "2i", 0.1897, 0.2537, 0.8413], ["H", "2i", 0.194, 0.0734, 0.9822], ["H", "2i", 0.1868, 0.8477, 0.4747], ["H", "2i", 0.188, 0.6796, 0.2802], ["H", "2i", 0.204, 0.5172, 0.1019], ["H", "2i", 0.2196, 0.263, 0.0861], ["H", "2i", 0.2922, 0.5645, 0.9766], ["H", "2i", 0.4039, 0.9649, 0.1711], ["H", "2i", 0.4214, 0.8397, 0.0223], ["H", "2i", 0.4518, 0.4791, 0.6063], ["H", "2i", 0.4599, 0.6973, 0.8424], ["O", "2i", 0.0522, 0.4713, 0.2332], ["O", "2i", 0.3251, 0.5196, 0.8202], ["O", "2i", 0.4708, 0.1899, 0.1169], ["N", "2i", 0.2522, 0.7721, 0.2579], ["N", "2i", 0.2607, 0.5967, 0.0664], ["N", "2i", 0.2909, 0.9199, 0.3365], ["N", "2i", 0.3684, 0.8567, 0.1053], ["Cl", "2i", 0.1274, 0.95, 0.694], ["Cl", "2i", 0.4669, 0.2407, 0.3976]], "relaxed_in": "r²SCAN+rVV10", "starting_structure": "a measured one from the Crystallography Open Database"}, "values": {"refractive_index_at_long_wavelengths": 1.78, "electronic_permittivity": 3.22, "refractive_index_at_589_nm": 1.86, "refractive_index_at_589_nm_by_polarisation": {"at 26° from a": 1.53, "at 38° from b": 1.83, "at 52° from c": 2.23}, "birefringence_at_long_wavelengths": 0.539, "birefringence_at_589_nm": 0.707, "abbe_number": 11, "onset_of_direct_absorption_at_1_per_μm_eV": 3.49, "onset_above_band_gap_eV": 0.01, "onset_of_direct_absorption_at_10_per_μm_eV": 3.49, "direct_absorption_at_589_nm_per_μm": 0, "efficiency_of_an_ideal_solar_cell_0.5_μm_thick_by_direct_absorption_percent": 1.3}, "ground_state": {"method": "r²SCAN+rVV10", "program": "dft", "energy_above_hull_meV_per_atom": 289, "magnetic_order": "none"}, "notes_on_the_results": {"notes": ["Every transition is moved up by 0.72 eV, which makes the least direct gap 3.49 eV, as in HSE06. That is also its band gap, to within 0.02 eV.", "The transition across r²SCAN+rVV10's least direct gap, at the zone-boundary point k = (0, 0.5, −0.5), is allowed: its Kane energy 2|p|²/m is 2.18 eV, as a mean over polarisations.", "Some polarisation reaches 1 per μm at 3.49 eV, and at 5.09 eV all of them do, a spread of 1.60 eV. The first polarisation lies at 53° from b and the last at 23° from a, 41° apart. In between, the strongest absorption falls back to 0.00 per μm, at 4.16 eV.", "Up to 10 eV, the mean ε₂, smoothed by 0.1 eV, has 6 peaks, of which the lowest in energy and the most prominent are 5.3 at 3.6 eV, 1.6 at 4.6 eV, 2.2 at 5.5 eV and 1.9 at 6.9 eV.", "The mean indices, the absorption, its onsets and the efficiency are from n and k averaged over the three principal polarisations, whose permittivities are the eigenvalues of the complex tensor. The electronic permittivity is the mean of those eigenvalues in the static limit, and so needn't be the mean index squared.", "At photon energies where a polarisation has a negative ε₁ and an ε₂ under 0.05, it reflects light and hardly absorbs it, so its k counts as zero in the absorption, the onsets and the efficiency."]}, "run_times": {"this_property": ["HSE06 single point with band energies (70 atoms, 18 k-points, bands at 7 k-points): 76 s on 32 vCPUs (Intel Xeon).", "r²SCAN+rVV10 single point with independent-particle optics (70 atoms, 36 k-points, 275 bands, k·p interpolation between the k-points): 1.9 min on 16 vCPUs (Intel Xeon).", "r²SCAN+rVV10 single point with independent-particle optics (70 atoms, 36 k-points, 1 k-point for the optics, 97 empty bands): 65 s on 16 vCPUs (Intel Xeon).", "Together these used 89 vCPU-minutes."]}}